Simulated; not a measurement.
{"formula": "InAlSe2", "space_group": "I4/mcm", "property": "Seebeck coefficient against doping and temperature", "of": {"carriers": "electrons"}, "method": {"name": "Boltzmann equation at a constant relaxation time, on r²SCAN's bands with spin–orbit coupling and without rVV10", "program": "The DFT code and BoltzTraP2 26.3.1", "known_error": "In our tests on six undoped semimetals at 300 K, it had the wrong sign in four, and missed the measured coefficients by 9 to 177 μV/K. In later tests with the DFT code on ScAs and WSi₂, whose bands overlap by over 1 eV, it had the right signs, and missed their small coefficients by up to 7 μV/K. Our only test on a doped crystal whose bands overlap by over 0.1 eV in r²SCAN was Cu₃SbSe₄, which is really a semiconductor, and there it missed measured coefficients by up to 340 μV/K."}, "notes": ["BoltzTraP2 interpolated the bands from 643 k-points that symmetry leaves distinct, and misses further points near the edges by about 5 meV.", "Each mass is that of one parabolic band with as many electrons and the same conductivity or Seebeck coefficient. Those are of the electrons alone, and count the undoped crystal's own among them.", "The values without an axis are for grains of all orientations side by side.", "While one sign of carrier conducts, the coefficient depends on how the relaxation time changes with energy, and not on its length. The second set of values has scattering in proportion to the density of states, which in doped crystals missed measurements by more, nearly always falling short, and sometimes had the wrong sign. Among undoped semimetals it had the measured sign in CoSi, NbP, NbAs, TaAs and ScAs, but on r²SCAN's bands not in Fe₂VAl.", "Doping only moves the Fermi level in the static crystal's bands, which is crude at 10²¹ per cm³. Phonon drag and polarons are left out, and whether the crystal can be so doped or so heated isn't calculated."], "caution": "Some of these results are doubtful; see the notes after them.", "structure": {"cell": {"a": 8.172, "c": 6.008}, "sites": [["In", "4c", 0, 0, 0], ["Al", "4b", 0, 0.5, 0.25], ["Se", "8h", 0.1608, 0.6608, 0]], "relaxed_in": "r²SCAN+rVV10", "starting_structure": "a calculated one from the Open Quantum Materials Database"}, "values": {"net_doping_per_cm3": [1e+18, 1e+19, 1e+20, 1e+21], "seebeck_coefficient_microvolt_per_K": {"300 K": [-1, -1, -5, -7], "600 K": [0, -1, -9, -13], "900 K": [1, 0, -11, -20]}, "seebeck_coefficient_with_scattering_by_density_of_states_microvolt_per_K": {"300 K": [-20, -20, -27, -2], "600 K": [-47, -47, -53, -4], "900 K": [-63, -63, -62, -7]}, "seebeck_coefficient_by_axis_microvolt_per_K": {"a": {"300 K": [30, 30, 27, -8], "600 K": [54, 53, 44, -16], "900 K": [69, 68, 55, -23]}, "c": {"300 K": [-13, -13, -14, -6], "600 K": [-22, -23, -26, -13], "900 K": [-26, -27, -33, -20]}}, "conductivity_over_relaxation_time_1e18_per_ohm_m_s": {"300 K": [47, 47, 48, 120], "600 K": [49, 49, 50, 120], "900 K": [53, 53, 54, 120]}, "conductivity_over_relaxation_time_by_axis_1e18_per_ohm_m_s": {"a": {"300 K": [21, 20, 17, 31], "600 K": [21, 21, 18, 31], "900 K": [23, 22, 20, 31]}, "c": {"300 K": [100, 100, 110, 290], "600 K": [110, 110, 120, 290], "900 K": [110, 110, 120, 280]}}, "undoped_seebeck_coefficient_microvolt_per_K": {"300 K": -1, "600 K": 0, "900 K": 1}, "undoped_seebeck_coefficient_with_scattering_by_density_of_states_microvolt_per_K": {"300 K": -20, "600 K": -47, "900 K": -63}, "undoped_seebeck_coefficient_by_axis_microvolt_per_K": {"a": {"300 K": 30, "600 K": 54, "900 K": 69}, "c": {"300 K": -13, "600 K": -22, "900 K": -26}}, "undoped_conductivity_over_relaxation_time_1e18_per_ohm_m_s": {"300 K": 47, "600 K": 49, "900 K": 53}, "undoped_conductivity_over_relaxation_time_by_axis_1e18_per_ohm_m_s": {"a": {"300 K": 21, "600 K": 21, "900 K": 23}, "c": {"300 K": 100, "600 K": 110, "900 K": 110}}, "undoped_carriers_of_each_sign_per_cm3": {"300 K": 1.6e+20, "600 K": 1.7e+20, "900 K": 1.9e+20}, "fermi_level_above_the_conduction_band_bottom_eV": {"300 K": [0.44, 0.44, 0.49, 1.09], "600 K": [0.45, 0.45, 0.5, 1.09], "900 K": [0.46, 0.47, 0.51, 1.08]}, "conductivity_mass_in_electron_masses": {"300 K": [0.12, 0.13, 0.13, 0.24], "600 K": [0.13, 0.13, 0.14, 0.24], "900 K": [0.13, 0.14, 0.14, 0.24]}, "seebeck_mass_in_electron_masses": {"300 K": [0.2, 0.2, 0.22, 0.22], "600 K": [0.2, 0.2, 0.22, 0.22], "900 K": [0.21, 0.21, 0.22, 0.23]}, "highest_power_factor_over_relaxation_time_1e10_W_per_m_K2_s": {"300 K": 1.5, "600 K": 5.0, "900 K": 8.9}, "doping_at_that_power_factor_per_cm3": {"300 K": 5e+20, "600 K": 5e+20, "900 K": 5e+20}, "seebeck_coefficient_at_that_power_factor_microvolt_per_K": {"300 K": -14, "600 K": -26, "900 K": -33}, "overlap_of_these_bands_eV": 0.61}, "ground_state": {"method": "r²SCAN+rVV10", "program": "dft", "energy_above_hull_meV_per_atom": 0, "magnetic_order": "none"}, "notes_on_the_results": {"notes": ["The undoped crystal's own electrons and holes change the coefficient by 10 μV/K or more up to 10²⁰ per cm³ at 300 K, up to 10²⁰ at 600 K and up to 10²⁰ at 900 K, and the second set's often at heavier doping and lower temperature too. Those values, of which some even have their sign reversed, hang on the overlap, and on giving electrons and holes the same relaxation time. r²SCAN can close a real gap. HSE06 gives these bands no gap.", "The bands have an overlap of 0.61 eV, against an overlap of 0.61 eV without spin–orbit coupling. A narrow gap or an overlap can change much with the method, and these results with it.", "Within 0.3 eV of their bottom, the conduction bands have minima at a point near k = (0.9, 0.05, 0) (one valley). Here k is in the reciprocal axes of the conventional cell. Valleys with a barrier of under 15 meV between them count as one.", "If the real crystal has a gap, even HSE06 may leave it too narrow or closed, since the structure was relaxed without one, which can move the bonds that set it.", "The undoped values hang on the overlap, and the coefficient above all on the assumption that electrons and holes have the same relaxation time. At 900 K the two sets disagree even in its sign, so the bands alone don't settle it.", "The highest power factor is sought among the dopings of 10¹⁷ to 10²¹ per cm³ that give the coefficient the carriers' own sign, and leave the Fermi level within 0.5 eV of the overlap. At 300, 600 and 900 K its coefficient is under 100 μV/K in size, so the carriers' own conduction of heat would leave a poor thermoelectric.", "The remaining notes are on the crystal's structure and ground state.", "An estimate puts this formula's other structure higher. It rests on a stored DFT result in the DFT code's r²SCAN, shifted by a fit to the scale of the DFT code's r²SCAN+rVV10. Only the shift depends on a structure that a learned potential relaxed."]}, "run_times": {"this_property": ["r²SCAN single point, 2 runs (8 atoms): 6 s (45 k-points) and 9 s (8×8×8 k-mesh) on 4 vCPUs (AMD EPYC).", "r²SCAN single point with band energies, 2 runs (8 atoms, 256 k-points): 8 s (bands at 146 k-points) and 12 s (bands at 354 k-points) on 16 vCPUs (AMD EPYC).", "r²SCAN single point with band energies, 2 runs (8 atoms, 256 k-points): 9 s (bands at 7 k-points) and 11 s (bands at 13 k-points) on 4 vCPUs (AMD EPYC).", "r²SCAN+SOC single point with band energies, 4 runs (8 atoms, 256 k-points): from 12 s (bands at 27 k-points) to 40 s (bands at 254 k-points) on 16 vCPUs (AMD EPYC), summing to 1.9 min.", "BoltzTraP2, band interpolation and Boltzmann transport (8 atoms, 4 bands, 643 irreducible k-points): 16 s on 4 vCPUs (AMD EPYC).", "BoltzTraP2, band interpolation and search for valleys (8 atoms, 4 bands, 643 irreducible k-points): 14 s on 4 vCPUs (AMD EPYC).", "Together these used 41 vCPU-minutes."]}}